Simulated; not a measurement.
{"step": "Al(CH3)3* → Al(CH3)2* + CH3*", "covered_by": "CH3*, 12 in the cell, or 8.6 a nm²", "face": "Al₃Ta(110)", "about": "Part of a network of reactions for the thermal atomic layer deposition of Al3Ta on itself. The slab was cut from the crystal at rev-vdW-DF2's lattice (a = 3.846, c = 8.550 Å), and is 8.1 Å thick, with its lowest 57% of atoms held and Al outermost. In rev-vdW-DF2 it had the lowest surface energy of 23 endings of 9 low-index faces that aren't polar, each in its smallest cell, at chemical potentials midway between those of the film's equilibria with its two neighbouring solids. In rev-vdW-DF2's tests of this slab with Cl, CO and an adatom, a finer k-mesh than the energies' moved an energy of adsorption by up to 0.01 eV (0.7%), a wider cell (where the site was the same) by 0.01 eV (0.6%), and more held layers by 0.04 eV (2.3%), where the percentages are of those energies' mean size.", "method": "Plane-wave PAW DFT in our DFT code. rev-vdW-DF2 made the structures and vibrations, from starts that learned potentials proposed, and r²SCAN+rVV10, optB88-vdW and RPBE are single points on those structures. optB88-vdW is close kin to rev-vdW-DF2, so their agreement shows little. RPBE has no dispersion, so it binds large fragments too weakly, to the slab and to each other. A star marks what is adsorbed. Energies are electronic, with no zero-point energy unless they say so. PET-MAD ran with D3 dispersion. The slab is Al66Ta18, with its lowest 48 atoms held, in a cell of 1.40 nm² by 27.5 Å, with a dipole correction. Its k-mesh is 2×2 shifted for structures and 3×3 for energies, which are extrapolated from a Gaussian smearing of 0.2 eV. Each energy had a search for lower electronic states. rev-vdW-DF2's also tested for a magnet, and the other methods have spin only where it found one. In a bond or a structure the slab's atoms are marked (s) and the layer's (l), and z is from the slab's highest atom under the layer alone. Atoms count as bonded within 1.22 times the sum of their covalent radii plus 0.1 Å, and hollows of different stacking aren't told apart. Wavenumbers are with the slab held still, so by the reduced mass the stretch of a bond to one of its atoms is too low, by up to about half where that atom is much the lighter. The layer is held still too, so the stretch of a heavy atom's bond to one of its light atoms can be several times too low. The layer's copies are spectators, and whatever the equation names is added to them. Every structure has that same count, which stay whole on the slab but are arranged anew, and its energy is taken against the layer alone, as its own search arranged it, which needn't be the lowest way. What is added can squeeze the spectators into the rest of a small cell, which can cost more than on a wide face at this coverage. Only a metal atom that is added, bare or in a complex, may bond to spectators, and not if one of its ligands is their like. Any other bond to one counts as another species, and so as another step. Whether such a layer would form, or last at a process's temperature, isn't tested here. Each reactant and product is at its lowest found, in a cell of its own with the whole layer. But Al(CH3)3* was sought by landing the free molecule, so a lower form may lie behind a barrier. A path may pass through such a form, and the values still count from the given one.", "the_layer_alone_in_rev-vdW-DF2": {"copies_by_their_bonds": {"C to 1 Al": 9, "C to 1 Al and 1 Ta; H to 1 Ta": 3}}, "search": "The learned potential PET-MAD began 36 scans and 80 guesses with the bonds half made, tried tops in 144 further arrangements of the spectators, and refined the lowest. A further search put DFT's top on the clean face among the spectators. DFT tried only the lowest few paths, and a lower one may exist. Moves between sites, of the spectators too, are taken to be faster than the step.", "known_errors": ["Against 15 barriers of small molecules on Ru, Rh, Ir and NiAl, derived from measurements (three are those of functionals that match molecular beams, one of them RPBE), the mean absolute error was 0.41 eV (46% of the mean size) in rev-vdW-DF2, 0.50 (55%) in r²SCAN+rVV10, 0.35 (39%) in optB88-vdW and 0.16 (18%) in RPBE. On average rev-vdW-DF2 put the 7 from the gas 0.56 eV (77%) too low, the 5 splittings on the surface 0.29 eV (31%) too low and the 3 recombinations 0.28 eV (22%) too high. In rev-vdW-DF2, 29 differences between them of over 0.2 eV (0.87 on average) were 58% off, and 86% had the right sign. So rev-vdW-DF2 missed our pass mark (0.2 eV and 25%, with differences under 50% off and 85% right in sign). RPBE met it. Trends between faces are barely tested. No measured case had a halogen, a precursor or a large ligand, or was on Mo or a silicide.", "In all 26 whole reactions that were checked against tabulated enthalpies (of metal halides, carbonyls and RuO₄), all four methods put the way from the gaseous precursor to the film too far uphill, by a mean 1.6 to 1.9 eV a molecule (47% to 57% of the mean size). Their spread doesn't show this error, and how it's shared among the steps is unknown.", "That check is of clean faces. Among spectators only two values were checked, water's binding among O on Ru and CO's barrier to burning among O on Rh (with 0.44 of a layer, against the measured 0.5), and the mean absolute error was 0.18 eV (20% of the mean size) in rev-vdW-DF2, 0.33 (37%) in r²SCAN+rVV10, 0.18 (21%) in optB88-vdW and 0.27 (30%) in RPBE. These are too few for a pass.", "A lower arrangement may exist. A fragment that is no step's reactant has seldom had such a start.", "Of 161 random states and tops on covered faces, a search twice as long from another seed found one lower by over 0.1 eV for 29 (18%), by 1.12 eV at most, and only a higher one for 25. It found one for 1 of the 2 that had none.", "In 14 random cases with no spin in the narrower cells, VASP's r²SCAN+rVV10 gave the saddles' heights over their two ends within 0.008 eV of this program's on average (1.0% of their mean size), and 0.04 eV at worst."], "outcome": "The top is a saddle that was converged on DFT's forces, with a negative curvature along its mode. DFT relaxations from its two sides gave the structures before and after it. Those could stop at 0.05 eV/Å, so either may be a shelf and no true minimum.", "top_above_the_reactants_eV": {"covered": {"r²SCAN+rVV10": 3.2, "optB88-vdW": 3.21, "RPBE": 4.17}, "clean": {"rev-vdW-DF2": 0.31, "r²SCAN+rVV10": 0.38, "optB88-vdW": 0.29, "RPBE": 0.27}}, "top_above_the_free_molecule_eV": {"covered": {"r²SCAN+rVV10": 2.66, "optB88-vdW": 2.56, "RPBE": 4.33, "signs": "agree"}, "clean": {"rev-vdW-DF2": -0.87, "r²SCAN+rVV10": -1.01, "optB88-vdW": -0.83, "RPBE": 0.01}}, "top_above_the_products_eV": {"covered": {"r²SCAN+rVV10": 1.51, "optB88-vdW": 1.07, "RPBE": 0.72}, "clean": {"rev-vdW-DF2": 0.13, "r²SCAN+rVV10": 0.04, "optB88-vdW": 0.17, "RPBE": 0.26}}, "reaction_energy_eV": {"covered": {"r²SCAN+rVV10": 1.69, "optB88-vdW": 2.14, "RPBE": 3.45, "signs": "agree"}, "clean": {"rev-vdW-DF2": 0.18, "r²SCAN+rVV10": 0.34, "optB88-vdW": 0.12, "RPBE": 0.01}}, "rise_of_the_top_from_the_clean_face_eV": {"r²SCAN+rVV10": 3.66, "optB88-vdW": 3.39, "RPBE": 4.32, "signs": "agree"}, "rates": {"about": "By transition-state theory, at kT/h over the highest in free energy of the top and the two sides, with no tunnelling, diffusion or count of equivalent paths. Where two fragments meet, a constant is per site, and is to be multiplied by both coverages. The adsorbate's atoms vibrate harmonically on a rigid slab, with imaginary modes and those under 50 cm⁻¹ raised to that, which understates the entropy of what is loosely bound. They leave out the layer's own vibrations and the entropy of its arrangements.", "°C": [200, 300, 400], "forward": {"rev-vdW-DF2_zero_point_change_to_the_top_eV": 0.02, "rev-vdW-DF2_prefactor_over_the_top_at_300_°C_per_s": "6.0e+10", "log10_rate_constant_per_s": {"rev-vdW-DF2": [-22.4, -16.7, -12.6], "r²SCAN+rVV10": [-23.5, -17.6, -13.4], "optB88-vdW": [-23.5, -17.6, -13.4], "RPBE": [-33.8, -26.1, -20.6], "range": [11.4, 9.4, 8.0], "range_without_RPBE": [1.1, 0.9, 0.8]}}, "backward": {"rev-vdW-DF2_zero_point_change_to_the_top_eV": -0.06, "rev-vdW-DF2_prefactor_over_the_top_at_300_°C_per_s": "5.5e+13", "log10_rate_constant_per_s": {"rev-vdW-DF2": [1.4, 3.6, 5.2], "r²SCAN+rVV10": [-1.8, 1.0, 3.0], "optB88-vdW": [2.9, 4.9, 6.2], "RPBE": [6.7, 8.0, 8.9], "range": [8.5, 7.0, 5.9], "range_without_RPBE": [4.7, 3.9, 3.2]}}, "from_the_gas": {"about": "Of an ideal gas that is trapped at every collision, and then either leaves or takes this step, on 15 sites a nm². It assumes a free way to where the path begins, which may be a ready hole in the layer, so the real chance may be orders of magnitude lower.", "collisions_per_site_and_s_at_10_Pa": [9500.0, 8600.0, 8000.0], "log10_chance_per_collision_if_the_way_in_is_free": {"rev-vdW-DF2": [-34.6, -29.6, -26.0], "r²SCAN+rVV10": [-35.2, -30.1, -26.5], "optB88-vdW": [-34.2, -29.2, -25.7], "RPBE": [-53.1, -44.8, -39.0], "range": [18.9, 15.6, 13.3], "range_without_RPBE": [1.0, 0.9, 0.8]}}}, "in_rev-vdW-DF2": {"apart": {"Al(CH3)3*": "it lies clear of the slab", "Al(CH3)2*": "Al to 4 Al and 1 Ta", "CH3*": "C to 1 Al"}, "along_the_path": {"before": {"eV_against_the_top_on_the_structures_mesh": -2.88, "parting_Al1–C10_Å": 1.98, "bonded": "it lies clear of the slab"}, "top": {"eV_against_the_top_on_the_structures_mesh": 0.0, "parting_Al1–C10_Å": 2.32, "bonded": "C to 1 Al"}, "after": {"eV_against_the_top_on_the_structures_mesh": -0.16, "parting_Al1–C10_Å": 3.08, "bonded": "Al to 1 Al; C to 1 Al"}}, "at_the_top": {"bonds_to_the_slab_Å": {"C10–Al(s)": [2.12]}, "own_bonds_Å": {"Al1–C2": 1.97, "Al1–C6": 1.97, "Al1–C10": 2.32, "Al1–H12": 2.02}, "bader_charge_e": "not given, as its basins were doubtful", "work_function_eV": {"the_layer_alone": 4.47, "with_it": 4.3}, "wavenumbers_cm-1": "82i 75 93 108 119 126 168 172 216 229 260 276 364 553 575 600 616 666 695 723 751 958 1170 1181 1283 1367 1389 1397 1399 1408 2872 2912 2922 2984 2991 3045 3046 3060 3097", "to_the_nearest_spectators_Å": ["H11–H(l) 1.99", "H5–H(l) 2.23", "C10–H(l) 2.38"], "structure_Å": "Al1 0.00 0.00 3.00; C2 -1.05 -1.41 3.90; H3 -2.08 -1.61 3.57; H4 -1.10 -1.07 4.95; H5 -0.50 -2.36 3.89; C6 1.30 0.81 4.23; H7 1.88 1.67 3.87; H8 0.71 1.14 5.10; H9 2.01 0.05 4.60; C10 -1.32 1.73 2.20; H11 -2.07 0.97 1.99; H12 -0.31 1.58 1.78; H13 -1.39 2.22 3.18; Al(s) -1.48 3.02 0.52; H(l) -3.46 -0.35 2.51; H(l) 0.10 -3.51 2.08; H(l) 0.12 3.61 2.43"}}, "notes": ["Al(CH3)3* is bound differently on the clean face (Al to 2 Al and 1 Ta; C to 1 Al (×2)), so the two faces' values are of unlike states.", "On the clean face, the saddle's mode hardly changes the reacting Al–C distance, so it's mainly another motion, such as a turn, a slide or an approach to the slab.", "The two faces' tops are bound in unlike ways, so their difference includes a change of path.", "In RPBE the reactant lies above the free molecule at this structure, so barriers and rates from that state mean little there."], "doubts": ["Some of these results are doubtful; see the notes after them."], "notes_on_the_results": {"doubts": ["In rev-vdW-DF2 1 of 5 starts of Al(CH3)3* didn't stay as they were. The lowest of those moved an atom of the surface by 2.4 Å, 0.53 eV above the given state.", "On PET-MAD 6 of 56 starts of Al(CH3)3* broke up, so it may split where it reaches the slab, as most of those starts put it in a ready hole in the layer. Its state is only the lowest that stayed whole.", "In rev-vdW-DF2 2 of 5 starts of Al(CH3)3* on the clean face didn't stay as they were. The lowest of those became Al(CH3)2* + CH3*, 0.03 eV above the given state, which may be short-lived.", "Al(CH3)2*, with the layer, moves an atom of the slab by about 1.26 Å, so it doesn't simply lie on the face as that was cut.", "In rev-vdW-DF2 1 of 4 starts of Al(CH3)2* didn't stay as they were. The lowest of those moved an atom of the surface by 2.1 Å, 0.09 eV below the given state, which may be short-lived.", "The top, with the layer, moves an atom of the slab by about 1.09 Å, so it doesn't simply lie on the face as that was cut."]}, "run_times": ["a search for a fragment's layers with the learned potential PET-MAD (172 atoms): 5,309 s on 16 vCPUs (AMD EPYC).", "anneals by molecular dynamics, and relaxations with a learned potential, and not DFT (132 atoms): 122 s on one shared H100.", "relaxations with a learned potential, and not DFT (132 atoms): 1 s on one shared H100.", "rev-vdW-DF2 relaxation of a slab in our DFT code, 5 runs (132 atoms): 141 to 514 s each on 16 vCPUs (AMD EPYC).", "rev-vdW-DF2 single point on a slab in our DFT code, with a search for lower electronic states, 6 runs (132 to 145 atoms): 30 to 488 s each on 16 vCPUs (AMD EPYC, Intel Xeon).", "a search for a fragment's poses with the learned potential PET-MAD (97 atoms): 1,366 s on 16 vCPUs (Intel Xeon).", "a search for a step's saddles with the learned potential PET-MAD, 3 runs (97 to 145 atoms): 823 to 5,288 s each on 16 vCPUs (AMD EPYC, Intel Xeon).", "a search for a fragment's poses among spectators with the learned potential PET-MAD (145 atoms): 1,244 s on 16 vCPUs (AMD EPYC).", "rev-vdW-DF2 search for a saddle and its ends in our DFT code, with the learned potential PET-MAD choosing the steps (145 atoms): 2,694 s on 16 vCPUs (Intel Xeon).", "r²SCAN+rVV10 single point on a slab in our DFT code, with a search for lower electronic states, 3 runs (132 to 145 atoms): 171 to 265 s each on 16 vCPUs (AMD EPYC, Intel Xeon).", "optB88-vdW single point on a slab in our DFT code, with a search for lower electronic states, 3 runs (132 to 145 atoms): 70 to 150 s each on 16 vCPUs (AMD EPYC, Intel Xeon).", "RPBE single point on a slab in our DFT code, with a search for lower electronic states, 3 runs (132 to 145 atoms): 51 to 100 s each on 16 vCPUs (AMD EPYC, Intel Xeon).", "rev-vdW-DF2 force constants of an adsorbate by finite differences in our DFT code, 3 runs (145 atoms): 627 to 1,173 s each on 16 vCPUs (Intel Xeon)."]}